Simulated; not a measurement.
{"formula": "AgCdInF6", "space_group": "P4_2nm", "property": "Bader charges", "method": {"name": "r²SCAN, with Bader's analysis of the density", "program": "our DFT code", "known_error": "In our tests on over 100 crystals, our DFT code's and VASP's mean charges of an element differed by 0.01 e in the median, and by about 0.3 e at most, in perchlorates, where our DFT code's match a calculation with all the electrons."}, "notes": ["A Bader charge is not an oxidation state: in a salt it's usually smaller, and in an alloy it also counts how the atoms share the space.", "Our own script averages the atoms' charges, and gives any maximum of the density on a bond between two like atoms of a non-metal or metalloid to those atoms.", "The remaining notes are on the crystal's structure and ground state.", "r²SCAN puts Cu's and Ag's filled d levels too high, so such a compound's gap is typically 1 to 2 eV too narrow, and can close."], "values": {"mean_charges_e": {"Ag": 0.81, "Cd": 1.54, "In": 2.2, "F": -0.76}, "mean_basin_volumes_Å3": {"Ag": 20.0, "Cd": 14.8, "In": 11.4, "F": 15.6}}, "structure": {"cell": {"a": 5.184, "c": 10.43}, "sites": [["Ag", "2a", 0, 0, 0], ["Cd", "2a", 0, 0, 0.3309], ["In", "2a", 0, 0, 0.666], ["F", "4c", 0.1778, 0.1778, 0.5085], ["F", "4c", 0.1997, 0.1997, 0.8084], ["F", "4c", 0.217, 0.217, 0.1795]], "relaxed_in": "r²SCAN", "starting_structure": "a calculated one from the Alexandria database"}, "ground_state": {"method": "r²SCAN", "program": "our DFT code", "energy_above_hull_meV_per_atom": 33, "magnetic_order": "none"}, "run_times": {"this_property": ["Our DFT code, r²SCAN single point with Bader charges (18 atoms, 150 k-points): 24 s on 4 vCPUs (AMD EPYC)."]}}